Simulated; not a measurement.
{"formula": "SrPd2As2", "space_group": "P4/nmm", "property": "band gap", "method": {"name": "HSE06, without phonons or spin–orbit coupling", "program": "dft", "known_error": "In our tests HSE06 closed several narrow gaps, of up to 0.3 eV, and an optical one of 0.75 eV. A zero can also be false where the real crystal has a lower symmetry."}, "structure": {"origin_choice": 2, "cell": {"a": 4.462, "c": 10.041}, "sites": [["Sr", "2c", 0.25, 0.25, 0.251], ["Pd", "2a", 0.75, 0.25, 0], ["Pd", "2c", 0.25, 0.25, 0.6204], ["As", "2b", 0.75, 0.25, 0.5], ["As", "2c", 0.25, 0.25, 0.8705]], "relaxed_in": "r²SCAN", "starting_structure": "a calculated one from the Alexandria database"}, "values": {"band_gap_eV": 0.0}, "measured": ["Measured on SrPd2As2 (ThCr2Si2 type, collapsed tetragonal, I4/mmm): band gap 0 eV (a metal, no gap).", "Measured on SrPd2As2 (I4/mmm): band gap 0 eV (a metal, no gap)."], "ground_state": {"method": "r²SCAN", "program": "dft", "energy_above_hull_meV_per_atom": 8, "band_gap_eV": 0.0, "magnetic_order": "none"}, "notes_on_the_results": {"notes": ["The remaining notes are on the crystal's structure and ground state.", "Another structure of this formula, one from the Materials Project in space group I4/mmm, lies 8 meV per atom below the crystal."]}, "run_times": {"this_property": ["HSE06 single point with band energies (10 atoms, 72 k-points, bands at 4 k-points): 33 s on 16 vCPUs (Intel Xeon)."]}}